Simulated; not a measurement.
{"material": "amorphous SiO₂/largely crystalline HfO₂ with an oxide layer of 75% Lu and 25% La", "family": "dipole layers between amorphous silica and largely crystalline hafnia", "design": {"dopant": "La", "codopant": "Lu", "share": 75}, "added_cations_1e14_per_cm2": {"La": 1.81, "Lu": 5.44}, "method": "Learned potentials made this structure. NEP89 quenched the two films, and PET-MAD relaxed them, and then, with every mass set to 25 u, melted the middle of the stack at 5000 K, held it at 3200 K for 4.5 ps, cooled it to 1400 K in 9 ps and then to 100 K, and relaxed it. r²SCAN at 500 eV (PAW, Γ point, dipole correction) then relaxed it for up to 12 steps, towards 0.12 eV/Å. Atoms tagged 0 stayed where the potentials put them, and those tagged 2 moved as one body. The undoped stacks' and crystalline oxides' values were calculated beforehand in the DFT code, with the same PAW files. A threshold shift is the vacuum step of a blank, which is the same stack with a layer of HfO₂, less this stack's.", "check_against_measurements": "This method missed its check: for six elements, differences between mean shifts were 0.32 V off, where 0.25 was allowed and predicting no change gives 0.44. That supports a large change's direction, and not its size. The other quantities are unchecked. No measured shift was compared for Lu.", "limits": "There is no silicon channel, gate metal or fixed charge, and the layer was put at the interface by hand. The potentials have no explicit long-range electrostatics. PET-MAD's energies favour large dipoles more than r²SCAN's do, so it probably exaggerates differences between layers. The slab's free faces can set its gap. The melt's height is fixed by an assumed volume for each oxide, which the added thickness mostly repeats.", "note": "This is one small glass. Its step scatters from glass to glass by 0.6 to 1.2 V, depending on the layer, so only the mean of many is a prediction. A state's shares are as the DFT code divides it among the atoms, and another division would give other shares.", "zero_of_the_shifts": "The blank only adds HfO₂ to HfO₂, which should shift nothing, yet its vacuum step lies 0.26 ± 0.05 V from that of the stack with no layer, for an unknown cause. So the zero of these shifts is unsure by about that much, and those from the blank were mostly more negative than the measured ones.", "threshold_shift_of_all_cells_V": {"mean": -0.294, "standard_error": 0.073, "cells": 128, "mean_from_the_stack_with_no_layer": -0.029}, "r2SCAN": {"vacuum_step_hafnia_less_silica_eV": -1.149, "slab_gap_eV": 3.884, "highest_filled_state_shares": {"O": 0.9, "Si": 0.04, "Hf": 0.0, "La": 0.0, "Lu": 0.06}, "lowest_empty_state_shares": {"O": 0.36, "Si": 0.0, "Hf": 0.41, "La": 0.23, "Lu": 0.0}, "threshold_shift_V": 0.695, "largest_force_left_eV_per_angstrom": 0.062, "dopants": {"La": {"effective_coordination_number": 5.96, "oxygen_bond_angstrom": 2.499, "share_of_its_oxygens_on_Si": 0.54, "share_of_its_oxygens_on_Hf": 0.77}, "Lu": {"effective_coordination_number": 5.19, "oxygen_bond_angstrom": 2.215, "share_of_its_oxygens_on_Si": 0.71, "share_of_its_oxygens_on_Hf": 0.29}}, "Si_O_Si_bridges": 38, "oxygens_on_one_Si": 21, "O_O_bonds": 0}, "structure_from_the_learned_potentials": {"cell_angstrom": [10.5, 10.5, 29.0], "elements": "O O Si Si Si O O O Si O O Si O O Si O Si O Si Si O O O O O Si O Si O O O O Si O Si Si O O Si O O O O Si O O O O O O Si O O Si O O O O O O Si O Si O Si Si O O O Si Si O O O O O O O Hf O O Hf O Hf O Hf Hf O Hf O Hf Hf O O Hf O O O Hf O O O O O O Hf O O Hf O O Hf O O Hf O Hf O Hf O Hf Hf Hf O Hf O Hf O O O Hf O O O O O O O O O Hf O O Hf La O O Lu Lu O O O O O O La O O Lu Lu O Lu O Lu", "tags": "11100011100110011011101000011110000000100010011110101111001111101011100022111121112122111221121122212221122111211111211112212211121212112211111211111111111111111111", "positions_angstrom": [[6.49, 7.94, 14.255], [2.883, 7.898, 11.397], [2.744, 10.284, 14.447], [5.177, 0.056, 6.795], [10.236, 8.836, 7.18], [8.065, 0.122, 8.494], [2.752, 3.817, 11.88], [4.424, 10.001, 11.129], [8.091, 0.939, 9.936], [1.141, 4.42, 7.574], [4.697, 5.555, 5.614], [3.63, 5.657, 14.555], [8.36, 2.475, 10.082], [2.021, 5.082, 5.209], [1.091, 3.98, 6.008], [1.862, 1.058, 15.023], [6.376, 6.588, 13.376], [6.965, 6.523, 6.757], [9.727, 9.066, 10.277], [4.932, 4.906, 9.443], [1.141, 6.147, 9.49], [5.476, 10.496, 8.358], [7.868, 6.488, 9.151], [4.266, 1.364, 6.395], [8.49, 2.088, 6.765], [3.159, 6.142, 5.74], [2.283, 10.496, 5.424], [5.555, 10.017, 9.887], [2.284, 5.825, 13.706], [3.502, 1.915, 10.117], [5.471, 6.282, 10.014], [9.384, 10.019, 6.384], [2.674, 8.983, 5.938], [4.204, 9.258, 6.515], [2.622, 1.268, 6.408], [8.585, 3.684, 6.421], [8.774, 4.814, 7.601], [2.877, 6.382, 7.327], [2.103, 1.306, 9.562], [6.706, 0.15, 6.188], [2.934, 7.616, 5.056], [1.292, 8.655, 6.769], [2.141, 10.044, 12.883], [8.154, 0.487, 6.916], [1.854, 2.555, 5.829], [0.014, 5.252, 11.96], [3.289, 4.893, 9.354], [6.639, 0.502, 10.65], [5.193, 3.772, 10.564], [9.471, 7.399, 6.988], [4.001, 2.927, 11.313], [7.084, 4.106, 5.83], [3.662, 2.475, 17.499], [6.616, 0.02, 17.153], [9.286, 0.107, 10.754], [4.931, 5.906, 13.568], [10.009, 3.853, 5.575], [5.543, 4.683, 7.978], [2.163, 9.206, 15.588], [4.319, 10.26, 14.27], [6.845, 7.206, 10.21], [7.118, 1.23, 18.061], [2.789, 9.46, 11.415], [2.164, 1.002, 7.967], [8.218, 1.127, 14.76], [2.068, 5.464, 8.39], [3.58, 4.09, 15.126], [4.683, 2.128, 12.529], [0.908, 2.302, 9.823], [8.352, 6.4, 7.62], [6.032, 5.204, 6.504], [10.206, 9.215, 8.761], [9.481, 3.336, 22.3], [1.976, 10.196, 21.681], [9.747, 0.674, 15.131], [2.145, 10.335, 18.142], [0.167, 8.629, 11.52], [2.623, 5.152, 20.092], [3.418, 8.597, 22.129], [4.762, 1.642, 20.297], [7.863, 2.644, 15.048], [6.901, 5.371, 18.21], [10.06, 8.68, 23.944], [5.818, 3.78, 20.806], [2.006, 1.601, 23.606], [3.187, 1.56, 21.943], [8.104, 8.322, 15.434], [5.103, 5.646, 21.169], [0.664, 10.384, 16.49], [4.235, 3.378, 22.095], [8.793, 1.417, 22.095], [0.661, 0.123, 19.953], [7.51, 6.91, 21.457], [6.917, 4.752, 22.84], [6.042, 0.112, 21.032], [5.142, 9.64, 19.479], [9.872, 7.03, 22.058], [7.319, 7.743, 23.871], [6.043, 6.616, 22.919], [8.494, 4.269, 17.501], [9.986, 10.171, 21.804], [1.611, 3.552, 21.806], [2.087, 8.648, 23.759], [7.152, 1.965, 21.0], [5.326, 4.166, 18.86], [0.732, 6.923, 23.519], [1.83, 6.812, 21.821], [2.208, 1.666, 20.024], [4.017, 4.372, 17.116], [8.183, 6.548, 16.259], [1.999, 5.027, 23.829], [3.862, 0.924, 18.587], [10.018, 0.095, 18.255], [0.033, 2.119, 12.645], [9.214, 8.454, 18.436], [9.896, 8.81, 16.508], [8.826, 5.24, 22.06], [2.009, 4.712, 17.697], [1.322, 3.649, 19.741], [7.932, 0.651, 13.241], [1.256, 6.828, 19.868], [3.13, 5.173, 22.12], [0.618, 3.385, 23.5], [5.431, 6.88, 18.341], [8.489, 8.539, 22.466], [10.002, 1.42, 23.787], [6.344, 7.856, 19.881], [10.477, 5.079, 20.231], [7.765, 9.288, 20.16], [7.486, 10.333, 22.463], [0.004, 4.933, 17.273], [10.022, 5.21, 23.84], [9.946, 1.717, 20.393], [5.503, 8.388, 21.682], [7.655, 4.37, 20.033], [0.154, 6.81, 18.082], [4.048, 6.763, 23.181], [4.414, 0.02, 22.367], [7.651, 5.601, 13.728], [9.286, 8.491, 13.842], [7.95, 4.587, 15.44], [0.177, 8.616, 19.853], [3.756, 6.39, 16.025], [0.794, 10.27, 23.393], [3.742, 8.256, 17.454], [0.088, 3.097, 18.212], [6.1, 4.702, 16.412], [8.561, 2.531, 18.923], [10.162, 10.484, 12.859], [6.139, 8.568, 9.745], [10.129, 4.564, 15.38], [7.173, 0.115, 15.571], [6.925, 6.911, 11.865], [2.928, 8.021, 19.95], [4.982, 10.418, 17.102], [1.436, 3.425, 13.949], [7.336, 9.058, 17.425], [7.991, 6.931, 18.963], [5.71, 0.439, 12.873], [10.089, 3.304, 10.962], [8.452, 8.148, 10.644], [9.282, 6.991, 12.324], [1.97, 10.337, 10.312], [2.091, 5.933, 11.413]]}, "structure_after_r2SCAN": {"cell_angstrom": [10.5, 10.5, 29.0], "elements": "O O Si Si Si O O O Si O O Si O O Si O Si O Si Si O O O O O Si O Si O O O O Si O Si Si O O Si O O O O Si O O O O O O Si O O Si O O O O O O Si O Si O Si Si O O O Si Si O O O O O O O Hf O O Hf O Hf O Hf Hf O Hf O Hf Hf O O Hf O O O Hf O O O O O O Hf O O Hf O O Hf O O Hf O Hf O Hf O Hf Hf Hf O Hf O Hf O O O Hf O O O O O O O O O Hf O O Hf La O O Lu Lu O O O O O O La O O Lu Lu O Lu O Lu", "tags": "11100011100110011011101000011110000000100010011110101111001111101011100022111121112122111221121122212221122111211111211112212211121212112211111211111111111111111111", "positions_angstrom": [[6.727, 7.989, 14.309], [2.99, 7.935, 11.339], [2.987, 10.326, 14.396], [5.177, 0.056, 6.795], [10.236, 8.836, 7.18], [8.065, 0.122, 8.494], [2.887, 3.85, 11.864], [4.518, 10.04, 11.119], [8.175, 0.947, 9.923], [1.141, 4.42, 7.574], [4.697, 5.555, 5.614], [3.844, 5.741, 14.536], [8.453, 2.481, 10.082], [2.021, 5.082, 5.209], [1.091, 3.98, 6.008], [2.18, 1.147, 14.972], [6.579, 6.655, 13.409], [6.965, 6.523, 6.757], [9.788, 9.065, 10.277], [4.97, 4.953, 9.445], [1.155, 6.145, 9.5], [5.476, 10.496, 8.358], [7.917, 6.495, 9.159], [4.266, 1.364, 6.395], [8.49, 2.088, 6.765], [3.159, 6.142, 5.74], [2.283, 10.496, 5.424], [5.629, 10.035, 9.876], [2.5, 5.898, 13.686], [3.579, 1.948, 10.08], [5.528, 6.322, 10.016], [9.384, 10.019, 6.384], [2.674, 8.983, 5.938], [4.204, 9.258, 6.515], [2.622, 1.268, 6.408], [8.585, 3.684, 6.421], [8.774, 4.814, 7.601], [2.877, 6.382, 7.327], [2.168, 1.341, 9.553], [6.706, 0.15, 6.188], [2.934, 7.616, 5.056], [1.292, 8.655, 6.769], [2.313, 10.069, 12.872], [8.154, 0.487, 6.916], [1.854, 2.555, 5.829], [0.157, 5.286, 12.0], [3.322, 4.941, 9.358], [6.724, 0.518, 10.638], [5.276, 3.807, 10.537], [9.471, 7.399, 6.988], [4.11, 2.938, 11.279], [7.084, 4.106, 5.83], [4.046, 2.663, 17.468], [6.964, 0.142, 17.113], [9.367, 0.115, 10.734], [5.144, 5.971, 13.561], [10.009, 3.853, 5.575], [5.543, 4.683, 7.978], [2.411, 9.278, 15.55], [4.556, 10.248, 14.209], [6.921, 7.232, 10.226], [7.494, 1.363, 17.986], [2.912, 9.497, 11.387], [2.164, 1.002, 7.967], [8.51, 1.206, 14.684], [2.068, 5.464, 8.39], [3.838, 4.195, 15.13], [4.799, 2.132, 12.485], [0.981, 2.349, 9.803], [8.352, 6.4, 7.62], [6.032, 5.204, 6.504], [10.206, 9.215, 8.761], [9.96, 3.53, 22.194], [2.454, 10.39, 21.576], [10.051, 0.781, 15.038], [2.526, 10.516, 18.065], [0.279, 8.64, 11.476], [3.095, 5.33, 19.984], [3.897, 8.791, 22.024], [5.222, 1.814, 20.202], [8.158, 2.725, 14.967], [7.322, 5.533, 18.11], [10.538, 8.874, 23.839], [6.293, 3.965, 20.708], [2.485, 1.796, 23.5], [3.666, 1.754, 21.838], [8.382, 8.403, 15.436], [5.595, 5.858, 21.047], [0.967, 10.516, 16.425], [4.714, 3.572, 21.99], [9.271, 1.611, 21.99], [1.124, 0.298, 19.847], [7.987, 7.113, 21.361], [7.395, 4.947, 22.735], [6.521, 0.294, 20.923], [5.604, 9.823, 19.382], [10.351, 7.224, 21.953], [7.797, 7.937, 23.765], [6.522, 6.811, 22.814], [8.862, 4.346, 17.416], [10.465, 10.366, 21.699], [2.089, 3.746, 21.701], [2.566, 8.842, 23.654], [7.637, 2.144, 20.87], [5.762, 4.321, 18.785], [1.211, 7.117, 23.414], [2.308, 7.006, 21.715], [2.666, 1.853, 19.934], [4.407, 4.552, 17.078], [8.511, 6.617, 16.246], [2.477, 5.221, 23.723], [4.266, 1.103, 18.516], [10.388, 0.284, 18.199], [0.233, 2.171, 12.604], [9.611, 8.626, 18.418], [10.178, 8.961, 16.464], [9.304, 5.434, 21.955], [2.359, 4.884, 17.66], [1.773, 3.821, 19.624], [8.173, 0.727, 13.179], [1.708, 6.999, 19.767], [3.608, 5.367, 22.015], [1.097, 3.579, 23.395], [5.829, 7.024, 18.244], [8.967, 8.734, 22.36], [10.48, 1.614, 23.682], [6.755, 8.021, 19.77], [10.94, 5.259, 20.137], [8.228, 9.446, 20.068], [7.964, 10.527, 22.358], [0.359, 5.1, 17.213], [10.501, 5.405, 23.735], [10.436, 1.91, 20.308], [5.981, 8.582, 21.577], [8.118, 4.553, 19.942], [0.556, 6.988, 18.011], [4.526, 6.957, 23.076], [4.892, 0.215, 22.262], [7.903, 5.7, 13.706], [9.493, 8.562, 13.814], [8.299, 4.651, 15.376], [0.638, 8.795, 19.765], [4.035, 6.52, 15.977], [1.272, 10.464, 23.288], [4.127, 8.423, 17.367], [0.493, 3.257, 18.125], [6.456, 4.829, 16.33], [8.98, 2.649, 18.848], [10.381, 10.527, 12.777], [6.234, 8.598, 9.745], [10.457, 4.668, 15.328], [7.515, 0.182, 15.53], [7.017, 6.938, 11.869], [3.387, 8.205, 19.828], [5.333, 10.583, 17.007], [1.666, 3.464, 13.92], [7.642, 9.168, 17.416], [8.398, 7.085, 18.88], [5.926, 0.502, 12.828], [10.182, 3.361, 10.958], [8.522, 8.157, 10.658], [9.414, 7.013, 12.329], [2.041, 10.388, 10.332], [2.201, 5.969, 11.396]]}, "run_times": ["melt and quench of 2 cells with the learned potential PET-MAD, 64 runs (164 atoms): 2,063 to 4,478 s each on 4 vCPUs (AMD EPYC, Intel Xeon).", "r²SCAN relaxation, 128 runs (164 atoms): 134 to 1,118 s each on 16 vCPUs (AMD EPYC, Intel Xeon).", "HSE06 single point, 4 runs (164 atoms): 460 to 933 s each on 16 vCPUs (AMD EPYC, Intel Xeon)."]}